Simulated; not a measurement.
{"formula": "Fe3O4", "space_group": "Fd-3m", "property": "sound speeds, the Debye temperature, and rough estimates of the thermal conductivity", "method": {"name": "Christoffel's equation for sound, starting from the crystal as relaxed in LAK", "program": "VASP 6.6.1", "in_general": "The elastic constants, from strained cells in the ground state's own method, give the speeds and the Debye temperature. Cahill's model gives the conductivity of a glass, and Slack's formula a rough one for the crystal, with no scattering calculated and the anharmonicity guessed from Poisson's ratio. In our test on 51 measured crystals, with r²SCAN's elastic constants, Slack's was typically off by a factor of 2.6, either way. The ground state's own program gives the stresses. Our own scripts fit the elastic constants to them, and apply the published formulas.", "caveats": ["The ground state's runs didn't search the filling of the open d or f shell, so a state of lower energy, perhaps with a gap, may have been missed."]}, "caution": "Some of these results are doubtful; see the notes after them.", "structure": {"origin_choice": 2, "cell": {"a": 8.451}, "sites": [["Fe", "8a", 0.125, 0.125, 0.125], ["Fe", "16d", 0.5, 0.5, 0.5], ["O", "32e", 0.2547, 0.2547, 0.2547]], "relaxed_in": "LAK", "starting_structure": "a measured one from the Crystallography Open Database"}, "values": {"longitudinal_sound_speed_of_a_polycrystal_in_km/s": null, "shear_sound_speed_of_a_polycrystal_in_km/s": null, "Debye_mean_of_the_sound_speeds_in_km/s": null, "highest_sound_speed_in_any_direction_in_km/s": null, "lowest_sound_speed_in_any_direction_in_km/s": null, "acoustic_impedance_of_a_polycrystal_in_MRayl": null, "Debye_temperature_from_the_elastic_constants_in_K": null, "least_lattice_thermal_conductivity_at_300_K_by_Cahill's_model_in_W/(m_K)": null, "lattice_thermal_conductivity_at_300_K_by_Slack's_formula_in_W/(m_K)": null}, "notes_on_the_results": {"notes": ["Sound, from the elastic constants by VASP's LAK: not settled. A strained cell lies 3.4 meV per atom lower than it would if its stress were linear in the strain, so the stresses give no reliable elastic constants. That can happen where a strain lets an open shell's orbitals or spins settle into another state, or where the crystal is near an instability."]}, "run_times": {"this_calculation": ["The learned potential PET-OMat, finite-difference Hessian to precondition DFT's relaxation, 3 runs (14 atoms): 8 to 9 s each on 4 vCPUs (Intel Xeon), summing to 25 s.", "VASP, LAK relaxation in a fixed cell for the elastic constants, 2 runs (14 atoms, 10×10×10 k-mesh, spin-polarised, 8 steps): 4.4 to 7.4 h each on 32 vCPUs (AMD EPYC).", "VASP, LAK relaxation in a fixed cell for the elastic constants (14 atoms, 10×10×10 k-mesh, spin-polarised, 3 steps): 27 min on 16 vCPUs (AMD EPYC).", "Together these used 386 vCPU-hours."]}}